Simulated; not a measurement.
{"formula": "FrPaBr6", "space_group": "R-3m", "property": "electric field gradients and quadrupole couplings", "method": {"name": "r²SCAN+rVV10", "program": "dft", "known_error": "In our tests on 74 crystals, 83 quadrupole couplings of various elements lay typically 10% from the measured ones, and within 25% four times in five, though small ones can be far off."}, "notes": ["The gradients are for atoms at rest. Vzz is the tensor's principal value of largest size. A coupling is the size of eQVzz/h, for the isotope's tabulated quadrupole moment Q (Stone, IAEA, INDC(NDS)-0833, 2021). The gradients are calculated with harder PAW data than usual, which can change the gradients at elements other than Pa by about a tenth.", "Spin–orbit coupling is left out, which can move the gradients at and beside Pa. In our tests it moved some heavy elements' by next to nothing, and Bi's in Bi₂Se₃ by over half.", "The remaining notes are on the crystal's structure and ground state.", "Nearly all the compounds of Fr from which the hull is built are copies of like elements' compounds, so a missing competing phase is likelier than usual.", "Few compounds of Pa have been made, so a missing competing phase is likelier than usual.", "Where empty 5f levels set the gap, that in r²SCAN+rVV10 can be far narrower than a hybrid functional's, and we haven't tested it against measurement.", "With spin–orbit coupling a gap in r²SCAN+rVV10 is usually too narrow, so it needn't be nearer the real one than the gap without."], "structure": {"cell": {"a": 7.473, "c": 20.39}, "sites": [["Fr", "3a", 0, 0, 0], ["Pa", "3b", 0, 0, 0.5], ["Br", "18h", 0.1701, 0.8299, 0.4231]], "relaxed_in": "r²SCAN+rVV10", "starting_structure": "a guess, made by putting other elements into another crystal's structure, with its cell estimated from like compounds, by learned potentials and a fit to DFT's volumes"}, "values": {"sites": {"Fr": {"Vzz_1e21_V_per_m2": 5.78, "asymmetry": 0.0}, "Pa": {"Vzz_1e21_V_per_m2": -3.95, "asymmetry": 0.0, "Vzz_axis": "along c"}, "Br": {"Vzz_1e21_V_per_m2": 7.49, "asymmetry": 0.46, "isotope": "79Br", "quadrupole_coupling_size_MHz": 55.9, "highest_NQR_line_MHz": 28.9}}}, "ground_state": {"method": "r²SCAN+rVV10", "program": "dft", "energy_above_hull_meV_per_atom": 0, "magnetic_order": "none"}, "run_times": {"this_property": ["r²SCAN+rVV10 single point with electric field gradients (8 atoms, 5×5×5 k-mesh, 800 eV cutoff): 21 s on 16 vCPUs (AMD EPYC)."]}}